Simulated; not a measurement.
{"formula": "MgHg2Te3", "space_group": "Cmc2_1", "property": "Bader charges", "method": {"name": "r²SCAN+rVV10, with Bader's analysis of the density", "program": "our DFT code", "known_error": "In our tests on over 100 crystals, our DFT code's and VASP's mean charges of an element differed by 0.01 e in the median, and by about 0.3 e at most, in perchlorates, where our DFT code's match a calculation with all the electrons."}, "notes": ["Sites are numbered by element in the order of the structure's list, and are given only where an element's atoms differ by 0.05 e or more.", "A Bader charge is not an oxidation state: in a salt it's usually smaller, and in an alloy it also counts how the atoms share the space.", "Our own script averages the atoms' charges, and gives any maximum of the density on a bond between two like atoms of a non-metal or metalloid to those atoms.", "The values leave out spin–orbit coupling.", "The remaining notes are on the crystal's structure and ground state.", "Without spin–orbit coupling, a narrow gap in r²SCAN+rVV10 of a compound of Sb, Te, Hg or Tl can be too wide as well as too narrow.", "With spin–orbit coupling a gap in r²SCAN+rVV10 is usually too narrow, so it needn't be nearer the real one than the gap without."], "structure": {"cell": {"a": 13.738, "b": 7.936, "c": 7.547}, "sites": [["Mg", "4a", 0, 0.1654, 0], ["Hg", "8b", 0.167, 0.3314, 0.4991], ["Te", "4a", 0, 0.1616, 0.3684], ["Te", "8b", 0.1642, 0.3326, 0.8743]], "relaxed_in": "r²SCAN+rVV10", "starting_structure": "a calculated one from the Open Quantum Materials Database"}, "values": {"mean_charges_e": {"Mg": 1.6, "Hg": 0.19, "Te": -0.66}, "charges_of_unlike_sites_e": {"Te1": -0.91, "Te2": -0.54}, "mean_basin_volumes_Å3": {"Mg": 7.7, "Hg": 29.6, "Te": 46.2}}, "ground_state": {"method": "r²SCAN+rVV10", "program": "our DFT code", "energy_above_hull_meV_per_atom": 18, "magnetic_order": "none"}, "run_times": {"this_property": ["Our DFT code, r²SCAN+rVV10 single point with Bader charges (12 atoms, 90 k-points): 63 s on 4 vCPUs (AMD EPYC)."]}}